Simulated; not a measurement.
{"step": "Co(CH3C(O)CHC(CH2)O)* → Co* + CH3C(O)CHC(CH2)O*", "face": "CoSi(100)", "about": "Part of a network of reactions for the thermal atomic layer deposition of CoSi on itself. The slab was cut from the crystal at rev-vdW-DF2's lattice (a = 4.419 Å), and is 7.5 Å thick, with its lowest 50% of atoms held and Co and Si outermost. In rev-vdW-DF2 it had the lowest surface energy, by only 1 to 3%, of 29 endings of 6 low-index faces that aren't polar, each in its smallest cell, at chemical potentials midway between those of the film's equilibria with its two neighbouring solids. In rev-vdW-DF2's tests of this slab with Cl, CO and an adatom, a finer k-mesh than the energies' moved an energy of adsorption by up to 0.008 eV (0.5%), a wider cell (where the site was the same) by 0.005 eV (0.3%), and more held layers by 0.01 eV (0.7%), where the percentages are of those energies' mean size. The clean slab has no moment in rev-vdW-DF2, but r²SCAN+rVV10 has a magnetic state that is 20 meV an atom lower, which isn't used.", "method": "Plane-wave PAW DFT in our DFT code. rev-vdW-DF2 made the structures and vibrations, from starts that learned potentials proposed, and r²SCAN+rVV10, optB88-vdW and RPBE are single points on those structures. optB88-vdW is close kin to rev-vdW-DF2, so their agreement shows little, and RPBE has no dispersion, so it binds large fragments too weakly. A star marks what is adsorbed. Each fragment is alone in its cell on a clean face, where a film that grows is crowded and rough. Energies are electronic, with no zero-point energy unless they say so. The slab is Co48Si48, with its lowest 48 atoms held, in a cell of 1.17 nm² by 25 Å, with a dipole correction. Its k-mesh is 2×2 shifted for structures and 3×3 for energies, which are extrapolated from a Gaussian smearing of 0.2 eV. Each energy had a search for lower electronic states. rev-vdW-DF2's also tested for a magnet, and the other methods have spin only where it found one. Wavenumbers are with the slab held still, so by the reduced mass the stretch of a bond to one of its atoms is too low, by up to about half where that atom is much the lighter. Reactants and products are each at their lowest found, and apart, from runs that aren't among those timed here. Atoms count as bonded within 1.22 times the sum of their covalent radii plus 0.1 Å, and hollows of different stacking aren't told apart.", "search": "The learned potential PET-MAD began 32 scans, and refined the lowest, which it also tried at 24 other places. Another learned potential climbed from 32 copies of the lowest tops. DFT tried 1 of the lowest paths, and a lower one may exist. Moves between sites and conformers are taken to be faster than the step. One calculator jumped between all these structures, which is the likely cause of any warning on its trajectory's energy.", "known_errors": ["Against 15 barriers of small molecules on Ru, Rh, Ir and NiAl, derived from measurements (three are those of functionals that match molecular beams, one of them RPBE), the mean absolute error was 0.41 eV (46% of the mean size) in rev-vdW-DF2, 0.50 (55%) in r²SCAN+rVV10, 0.35 (39%) in optB88-vdW and 0.16 (18%) in RPBE. On average rev-vdW-DF2 put the 7 from the gas 0.56 eV (77%) too low, the 5 splittings on the surface 0.29 eV (31%) too low and the 3 recombinations 0.28 eV (22%) too high. In rev-vdW-DF2, 29 differences between them of over 0.2 eV (0.87 on average) were 58% off, and 86% had the right sign. So rev-vdW-DF2 missed our pass mark (0.2 eV and 25%, with differences under 50% off and 85% right in sign). RPBE met it. Trends between faces are barely tested. No measured case had a halogen, a precursor or a large ligand, or was on Mo or a silicide.", "In all 26 whole reactions that were checked against tabulated enthalpies (of metal halides, carbonyls and RuO₄), all four methods put the way from the gaseous precursor to the film too far uphill, by a mean 1.6 to 1.9 eV a molecule (47% to 57% of the mean size). Their spread doesn't show this error, and how it's shared among the steps is unknown.", "A random 162 steps were searched again on PET-MAD alone, about three times as hard and from another seed. In rev-vdW-DF2 its top was over 0.1 eV lower (about 14% of a typical barrier) in 24, and that much higher in 11. Only 10 of the lower ones were converged saddles that lead to the products, and those were at most 0.5 eV lower.", "As a test of the program alone, VASP made r²SCAN+rVV10 single points on the same structures for 1099 steps of smaller fragments without spin. Its barriers differed from our DFT code's by a mean 0.004 eV (0.6% of their mean size), and by at most 0.03."], "outcome": "The top is a saddle that was converged on DFT's forces, with a negative curvature along its mode. DFT relaxations from its two sides gave the structures before and after it. Those could stop at 0.05 eV/Å, so either may be a shelf and no true minimum. It's the highest point of a path of several stages, not all of which DFT followed. The reactants are still whole on both sides of this saddle, so it only changes how they're bound. A further search went on from there towards the products, and its top lies 0.35 eV lower in rev-vdW-DF2.", "top_above_the_reactants_eV": {"rev-vdW-DF2": 1.26, "optB88-vdW": 1.21, "RPBE": 1.16}, "reaction_energy_eV": {"rev-vdW-DF2": 0.41, "r²SCAN+rVV10": 0.66, "optB88-vdW": 0.38, "RPBE": 0.42, "range": "0.28 eV, 60% of their mean size (0.28 eV without RPBE)", "signs": "agree"}, "rates": {"about": "By transition-state theory, at kT/h over the highest in free energy of the top and the two sides, with no tunnelling, diffusion or count of equivalent paths. Where two fragments meet, a constant is per site, and is to be multiplied by both coverages. The adsorbate's atoms vibrate harmonically on a rigid slab, with imaginary modes and those under 50 cm⁻¹ raised to that, which understates the entropy of what is loosely bound.", "°C": [200, 300, 400], "forward": {"rev-vdW-DF2_zero_point_change_to_the_top_eV": -0.05, "rev-vdW-DF2_prefactor_over_the_top_at_300_°C_per_s": "1.4e+13", "log10_rate_constant_per_s": {"rev-vdW-DF2": [0.2, 2.5, 4.1], "r²SCAN+rVV10": [-1.8, 0.9, 2.7], "optB88-vdW": [0.7, 2.9, 4.5], "RPBE": [1.2, 3.4, 4.9], "range": [3.0, 2.5, 2.2], "range_without_RPBE": [2.5, 2.0, 1.8]}}, "backward": {"rev-vdW-DF2_zero_point_change_to_the_top_eV": -0.03, "rev-vdW-DF2_prefactor_over_the_top_at_300_°C_per_s": "1.4e+13", "log10_rate_constant_per_s": {"rev-vdW-DF2": [4.4, 5.9, 7.0], "r²SCAN+rVV10": [5.1, 6.6, 7.6], "optB88-vdW": [4.6, 6.1, 7.2], "RPBE": [5.5, 6.9, 7.9], "range": [1.1, 1.0, 0.9], "range_without_RPBE": [0.7, 0.7, 0.6]}}}, "in_rev-vdW-DF2": {"apart": {"Co(CH3C(O)CHC(CH2)O)*": "Co to 2 Co and 2 Si; C to 1 Si; C to 1 Co", "Co*": "Co to 3 Co and 2 Si", "CH3C(O)CHC(CH2)O*": "C to 1 Co (×2); O to 1 Si (×2)"}, "along_the_path": {"before": {"eV_against_the_top_on_the_structures_mesh": -0.48, "parting_Co1–O14_Å": 1.9, "bonded": "Co to 2 Co and 2 Si; C to 1 Co; O to 1 Co"}, "top": {"eV_against_the_top_on_the_structures_mesh": 0.0, "parting_Co1–O14_Å": 2.04, "bonded": "Co to 1 Co and 3 Si; C to 1 Co; O to 1 Si; O to 1 Co"}, "after": {"eV_against_the_top_on_the_structures_mesh": -0.46, "parting_Co1–O14_Å": 1.98, "bonded": "Co to 2 Co and 2 Si; C to 1 Co; O to 1 Si; O to 1 Co"}}, "at_the_top": {"bonds_to_the_slab_Å": {"Co1–Si(s)": [2.19, 2.78, 2.84], "Co1–Co(s)": [2.36], "C2–Co(s)": [2.13], "O6–Si(s)": [1.8], "O14–Co(s)": [2.13]}, "own_bonds_Å": {"C2–C5": 1.43, "C5–O6": 1.37, "C5–C7": 1.4, "C7–C9": 1.4, "C9–C10": 1.5, "Co1–O14": 2.04, "C9–O14": 1.31}, "bader_charge_e": -0.92, "bader_charges_e": {"Co1": 0.33, "C2": -0.16, "C5": 0.5, "O6": -1.3, "C7": -0.02, "C9": 0.69, "C10": 0.01, "O14": -1.14}, "work_function_eV": {"clean": 4.79, "with_it": 4.23}, "d_band_centre_of_the_bonded_atoms_when_clean_eV": -1.05, "moment_of_the_cell_μB": 1.66, "largest_move_of_a_slab_atom_Å": 0.21, "wavenumbers_cm-1": "99i 65 79 95 114 136 157 188 197 229 252 316 354 416 440 507 551 615 668 704 794 872 897 920 992 999 1031 1135 1248 1284 1340 1371 1409 1413 1445 1506 2889 2983 2989 3046 3059 3099", "structure_Å": "Co1 0.00 0.00 1.32; C2 4.12 -1.77 2.18; H3 3.80 -2.80 2.33; H4 5.06 -1.52 2.69; C5 3.07 -0.81 2.36; O6 1.90 -1.10 1.73; C7 3.18 0.45 2.96; H8 4.08 0.66 3.54; C9 2.28 1.51 2.78; C10 2.59 2.85 3.36; H11 2.90 3.52 2.53; H12 1.69 3.29 3.80; H13 3.40 2.82 4.10; O14 1.18 1.48 2.07; Si(s) -0.24 -0.27 -0.84; Si(s) -0.79 2.32 0.01; Si(s) 2.33 -0.92 -0.01; Co(s) 1.40 1.34 -0.04; Co(s) 4.50 -1.90 0.08"}}, "doubts": ["Some of these results are doubtful; see the notes after them."], "notes_on_the_results": {"doubts": ["Co(CH3C(O)CHC(CH2)O)* has a moment, but r²SCAN+rVV10 would make the whole slab a magnet. So that method ran without spin, and its energy includes rev-vdW-DF2's change with spin, of -0.02 eV.", "Co* has a moment, but r²SCAN+rVV10 would make the whole slab a magnet. So that method ran without spin, and its energy includes rev-vdW-DF2's change with spin, of -0.08 eV.", "The top has a moment, but r²SCAN+rVV10 would make the whole slab a magnet. So that method ran without spin, and its energy includes rev-vdW-DF2's change with spin, of -0.23 eV."]}, "run_times": ["a search for a fragment's poses with the learned potential PET-MAD (110 atoms): 1,384 s on 16 vCPUs (AMD EPYC).", "a search for a step's saddles with the learned potential PET-MAD, 2 runs (110 atoms): 2,453 to 2,840 s each on 16 vCPUs (AMD EPYC).", "rev-vdW-DF2 search for a saddle and its ends in our DFT code, with the learned potential PET-MAD choosing the steps, 3 runs (110 atoms): 1,280 to 1,921 s each on 16 vCPUs (AMD EPYC).", "rev-vdW-DF2 relaxation of a slab in our DFT code (96 atoms): 26 s on 16 vCPUs (AMD EPYC).", "rev-vdW-DF2 single point on a slab in our DFT code, with a search for lower electronic states, 3 runs (96 to 110 atoms): 18 to 381 s each on 16 vCPUs (AMD EPYC).", "r²SCAN+rVV10 single point on a slab in our DFT code, with a search for lower electronic states, 2 runs (96 to 110 atoms): 173 to 313 s each on 16 vCPUs (AMD EPYC).", "optB88-vdW single point on a slab in our DFT code, with a search for lower electronic states (96 atoms): 42 s on 16 vCPUs (AMD EPYC).", "RPBE single point on a slab in our DFT code, with a search for lower electronic states (96 atoms): 36 s on 16 vCPUs (AMD EPYC).", "searches for saddles and their ends with a learned potential, and not DFT (110 atoms): 12 s on one shared H100.", "rev-vdW-DF2 single point on a slab in our DFT code, with a search for lower electronic states (110 atoms): 418 s on 32 vCPUs (AMD EPYC).", "optB88-vdW single point on a slab in our DFT code, with a search for lower electronic states (110 atoms): 659 s on 32 vCPUs (Intel Xeon).", "RPBE single point on a slab in our DFT code, with a search for lower electronic states (110 atoms): 744 s on 32 vCPUs (AMD EPYC).", "rev-vdW-DF2 force constants of an adsorbate by finite differences in our DFT code, 3 runs (110 atoms): 1,143 to 1,556 s each on 16 vCPUs (AMD EPYC)."]}